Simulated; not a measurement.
{"formula": "Ac3Mg2VO9", "space_group": "P-3m1", "property": "spin–orbit splittings at the band edges", "method": {"name": "r²SCAN with spin–orbit coupling", "program": "dft", "known_error": "In our tests on 11 semiconductors with no atom heavier than tellurium, r²SCAN's split-off energies were typically 5% under the measured ones (in Carrier and Wei, arXiv:cond-mat/0403409), while its gaps are usually too narrow, and its spin splittings have had only one test against measurement (Sakano et al., arXiv:1205.3005)."}, "notes": ["The bands, and so the gap, were made self-consistent with spin–orbit coupling, with no atom moved.", "The crystal has an inversion, which with time reversal keeps every level twofold, so no band's spins are split.", "The remaining notes are on the crystal's structure and ground state.", "The gap in r²SCAN is typically 20 to 30% too narrow, by our tests."], "structure": {"cell": {"a": 5.604, "c": 6.84}, "sites": [["Mg", "2d", "1/3", "2/3", 0.1686], ["Ac", "1a", 0, 0, 0], ["Ac", "2d", "1/3", "2/3", 0.6934], ["V", "1b", 0, 0, 0.5], ["O", "3e", 0.5, 0, 0], ["O", "6i", 0.1581, 0.8419, 0.3427]], "relaxed_in": "r²SCAN", "starting_structure": "a calculated one from the Alexandria database"}, "values": {"r²SCAN_gap_without_the_coupling_eV": 1.46, "r²SCAN_gap_with_the_coupling_eV": 1.39, "valence_top_at": "Γ", "conduction_bottom_at": "L", "valence_spin_splitting_meV": 0, "valence_spin_splitting_coefficient_α_eV_Å": 0, "conduction_spin_splitting_meV": 0, "conduction_spin_splitting_coefficient_α_eV_Å": 0}, "ground_state": {"method": "r²SCAN", "program": "dft", "energy_above_hull_meV_per_atom": 11, "magnetic_order": "none"}, "notes_on_the_results": {"notes": ["Without the coupling, neither edge is a threefold level that lies clear of the other bands, so no split-off energy is given."]}, "run_times": {"this_property": ["r²SCAN+SOC single point with band energies (15 atoms, 4×4×4 k-mesh, with a search for the band edges over many further k-points): 2.2 min on 16 vCPUs (Intel Xeon)."]}}